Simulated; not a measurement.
{"formula": "Ti2NbCo3", "space_group": "Imma", "property": "magnetic ground state among collinear orders", "method": {"name": "r²SCAN", "program": "dft", "known_error": "On metals of V to Ni other than oxides and halides in our tests, it told rightly whether a magnet has a net moment or is an antiferromagnet in 82 of 96, made strong magnets' net moments 14% too large on average, and gave moments to 13 of 22 that have no magnetic order. Its competing phases and elements may have used any of our builds. Put on one zero, their energies agreed within 0.13 meV per atom in nine of ten, but about one magnetic run in fifty ended in another state."}, "notes": ["The moments are spins alone, and a site's is that within a sphere whose radius is about 0.4 of its atom's shortest bond.", "A label such as Ti1 counts that element's sites, in the structure's order.", "The polarisation is averaged over about 0.1 eV.", "Moments that are too large can reverse the polarisation's sign, as they do in iron.", "r²SCAN puts the magnetic metals Cr, Fe and Co too low in energy beside many of their compounds, so one that has been made can seem unstable, most of all where that element is among its competing phases.", "In our tests r²SCAN made most magnetic metals' net moments too large, a few by over half. A weak moment can be several times too large, and even a large one may not be real."], "caution": "Some of these results are doubtful; see the notes after them.", "structure": {"cell": {"a": 4.26, "b": 6.068, "c": 12.791}, "sites": [["Ti", "4e", 0, 0.25, 0.1662], ["Ti", "4e", 0, 0.25, 0.5016], ["Nb", "4e", 0, 0.25, 0.8308], ["Co", "4a", 0, 0, 0], ["Co", "8h", 0, 0.0116, 0.3362]], "relaxed_in": "r²SCAN", "starting_structure": "a calculated one from the Alexandria database"}, "values": {"magnetic_order": "ferromagnetic", "kind_of_order_is_decided_in_this_method": true, "net_moment_μB_per_formula_unit": 3.79, "magnetisation_T": 0.53, "site_moments_μB": {"Ti1": -0.21, "Ti2": -0.28, "Nb": 0.27, "Co1": 1.49, "Co2": 1.52}, "spin_polarisation_at_fermi_level_percent": 58, "list_of_orders": [{"order": "parallel spins", "energy_meV_per_magnetic_atom": 0}, {"order": "spins opposed in half of the Co2–Co2 pairs at 2.89 Å, none of the Co1–Co2 pairs at 2.99 Å, none of the Co2–Co2 pairs at 3.07 Å and 1/3 of the Co1–Co2 pairs at 4.31 Å", "energy_meV_per_magnetic_atom": 36}, {"order": "spins opposed in none of the Co2–Co2 pairs at 2.89 Å, none of the Co1–Co2 pairs at 2.99 Å, all of the Co2–Co2 pairs at 3.07 Å and 1/3 of the Co1–Co2 pairs at 4.31 Å", "energy_meV_per_magnetic_atom": 64}, {"order": "spins opposed in all of the Co2–Co2 pairs at 2.89 Å, none of the Co1–Co2 pairs at 2.99 Å, all of the Co2–Co2 pairs at 3.07 Å and all of the Co1–Co2 pairs at 4.31 Å", "energy_meV_per_magnetic_atom": 90}]}, "ground_state": {"method": "r²SCAN", "program": "dft", "energy_above_hull_meV_per_atom": 10}, "notes_on_the_results": {"notes": ["By their coarse meshes of k-points, the list's energies can be several meV off.", "The opposed moments on Ti are too small to count in the order's name, and over 0.5 μB they would make it ferrimagnetic.", "This is the lowest state found from 22 collinear starts. The list's distances and energies, per Co, are from rougher runs with fewer k-points, on the structure relaxed from parallel spins. With the two compared states relaxed and with the full k-points, the best other state of short period (spins opposed in none of the Co2–Co2 pairs at 2.89 Å, all of Co1–Co2 at 2.99 Å, none of Co2–Co2 at 3.07 Å and all of Co1–Co2 at 4.31 Å) lies 74 meV per Co higher. An order that turns over less often, as with two layers up and two down, or unevenly, as with one spin in four, lies closer to parallel spins, at +29 meV per Co with the full k-points, but isn't counted as the best other state. At least one more order whose period is longer than the shortest in its direction lies closer too, and isn't counted either. The list leaves out further states, from +66 up."]}}